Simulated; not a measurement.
{"formula": "La8In3", "space_group": "C2/m", "property": "orbital make-up of the electronic states", "method": {"name": "r²SCAN, with Löwdin's projections of the states", "program": "our DFT code", "known_error": "In our tests on 61 crystals, our DFT code and VASP agreed within 0.05 eV on a centre and 1 point on a share nine times in ten, but another choice of orbitals often changes a share by 10 to 60% of itself, and typically moves a centre by 0.1 eV, or by 0.3 for an early metal's d and 0.7 for a metal's p."}, "notes": ["Our DFT code projects the states on free atoms' orbitals, made orthogonal by Löwdin's method, and our own script averages over energy, so counts and shares are approximate.", "A shell's centre is the mean energy of the middle 80% of its filled states, over all its element's atoms, and its marks are the means around their 10% and 90% points. Its count includes its share of the bonds, so a formally empty shell has one too.", "Energies are from the Fermi level, and states are counted down to −12 eV, or −17 for La 5d, In 5s and In 5p. A shell may have gaps between its marks, so its centre is a mean and needn't be a level. Weight in a distant band can pull a mark far out, and the centre too.", "Densities of states are of both spins, and are converged to about 5%, except beside narrow peaks and in dips. Those at the Fermi level are averaged over about 0.1 eV, so beside a steep edge they take in its tail.", "The rest of the states lies in shells that aren't named, such as most elements' outer s, or in no orbital, as between the atoms. Most metals' empty p shells aren't projected on, so their neighbours' counts and shares take in part of that weight.", "The d shell of La is wide enough to take in part of the neighbours' states, so its weight in the filled states and at the Fermi level can be too high.", "The f shell of La is empty in the free atom, so its count is mixed in from other states, and its weight in the filled states and at the Fermi level depends much on the projection.", "These states are calculated without spin–orbit coupling, which would split In 5p."], "caution": "The crystal's structure or ground state is in some doubt; see the notes after the results.", "structure": {"cell": {"a": 11.587, "b": 4.82, "c": 13.151, "beta": 102.82}, "sites": [["La", "4i", 0.1925, 0, 0.2712], ["La", "4i", 0.2808, 0, 0.9184], ["La", "4i", 0.3747, 0, 0.5427], ["La", "4i", 0.4518, 0, 0.1844], ["In", "2a", 0, 0, 0], ["In", "4i", 0.0979, 0, 0.6423]], "relaxed_in": "r²SCAN", "starting_structure": "a calculated one from the Alexandria database"}, "values": {"filled_shells": {"La 5d": {"electrons_per_atom": 2.3, "centre_eV": -1.09, "lower_mark_eV": -3.5, "upper_mark_eV": -0.2}, "La 4f": {"electrons_per_atom": 0.1, "centre_eV": -0.75, "lower_mark_eV": -2.2, "upper_mark_eV": -0.1}, "In 5s": {"electrons_per_atom": 1.2, "centre_eV": -5.23, "lower_mark_eV": -5.7, "upper_mark_eV": -4.4}, "In 5p": {"electrons_per_atom": 2.0, "centre_eV": -1.33, "lower_mark_eV": -2.2, "upper_mark_eV": -0.5}}, "states_at_the_fermi_level_per_eV_per_atom": 1.0, "mean_states_per_eV_per_atom_in_ranges_from_the_fermi_level": {"−1.5 to 0 eV": 1.17, "−0.3 to 0 eV": 1.02, "0 to 0.3 eV": 1.09, "0 to 1.5 eV": 1.37}, "shares_at_the_fermi_level_percent": {"La 5d": 76, "In 5p": 8, "La 4f": 8, "In 5s": 1, "the rest": 8}, "states_at_the_fermi_level_per_eV_per_atom_of_its_element": {"La 5d": 1.04, "La 4f": 0.11, "In 5s": 0.019, "In 5p": 0.3}}, "ground_state": {"method": "r²SCAN", "program": "our DFT code", "energy_above_hull_meV_per_atom": 33, "magnetic_order": "antiferromagnetic"}, "notes_on_the_results": {"notes": ["Within 1.5 eV of the Fermi level the density of states, per eV and atom and averaged over about 0.1 eV, is highest (2.16) at the upper end of that range. Within 1.5 eV of the Fermi level it is lowest (0.96) at −0.10 eV.", "The remaining notes are on the crystal's structure and ground state.", "DFT often gives a metal weak moments that the real one lacks, so this one's may not be real."]}, "run_times": {"this_property": ["Our DFT code, r²SCAN single point with density of states, 2 runs (11 atoms, 192 k-points, 1,125-point k-mesh for the density of states, spin-polarised): 6.8 to 8.1 min each on 16 vCPUs (AMD EPYC)."]}}